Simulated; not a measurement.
{"formula": "ScPu2Cl6", "space_group": "C2/m", "property": "relaxed structure and formation energy", "method": {"name": "r²SCAN+rVV10", "program": "dft", "known_error": "On compounds of Pa to Cm in our tests, with or without rVV10, it missed over 50 measured formation enthalpies by 0.07 to 0.08 eV per atom and 147 volumes by 2.2% on average."}, "notes": ["A learned potential took the relaxation's first steps, and DFT finished it. No distortion of lower symmetry was looked for, except any that an order of spins or orbitals brings, so the crystal may be unstable against one.", "The values with spin–orbit coupling rest on a further run, with no atom moved and the spins started along c. All the others leave it out. With Pa to Cm we haven't tested the coupling's effect on the formation energy against measurement, and it can differ much between functionals and between programs.", "The hull is built from a list of measured and predicted phases of these elements, in the same method. Most of those were relaxed by a learned potential and then loosely by DFT, which in a few left the potential's cell as it was.", "In our tests the cohesive energies of 22 transition metals missed by 0.4 eV per atom on average, and a compound carries its elements' errors in proportion.", "In our tests the cohesive energies of Th to Cm missed by up to 1 eV per atom.", "The density takes Pu's mass number as 244.", "The states at the Fermi level are averaged over about 0.1 eV.", "A label such as Cl1 counts that element's sites, in the structure's order.", "Our list of phases has no other structure of this formula, so none was compared.", "A partly filled 5f shell has several states in r²SCAN, and a calculation can end in one that is up to 0.1 eV per atom above the lowest, with another gap and another ranking of the magnetic orders. In our tests, r²SCAN's volumes for metals with moments on plutonium ran from 6% too small to 10% too large.", "The moments on plutonium are the spins alone, without the orbital moment, which opposes the spin and is usually as large or larger. The real moments on plutonium, and their order, may be quite different, and in many such metals they vanish. With five 5f electrons plutonium's real moment is about 1 μB at most, and with six it is zero, so a larger spin here doesn't mean a larger real moment.", "Plutonium has no stable isotope, so this crystal is radioactive.", "DFT can miss strong correlation in the 5f bands of plutonium, so the real states at the Fermi level may be quite different.", "Without a U, r²SCAN+rVV10 can turn an insulating oxide or halide with moments into a metal.", "r²SCAN+rVV10 can give a metal moments that are too large, or that the real one lacks, and can choose the wrong order."], "caution": "Some of these results are doubtful; see the notes after them.", "values": {"formation_energy_eV_per_atom": -2.234, "energy_above_hull_meV_per_atom": 100, "cohesive_energy_eV_per_atom": 4.4, "band_gap_eV": 0.0, "states_at_fermi_level_per_eV_per_atom": 0.53, "unenhanced_sommerfeld_coefficient_mJ_per_K2_per_mol_of_atoms": 1.25, "density_g_per_cm3": 5.3, "volume_Å3_per_atom": 25.96, "magnetic_order": "ferromagnetic", "kind_of_order_is_decided_in_this_method": false, "net_moment_μB_per_formula_unit": 13.0, "formation_energy_with_spin_orbit_eV_per_atom": -2.191, "band_gap_with_spin_orbit_eV": 0.0, "states_at_fermi_level_with_spin_orbit_per_eV_per_atom": 0.63, "dimensions_of_bonding": 2, "is_polar": false, "nearest_neighbours_Å": {"Sc–Cl": 2.51, "Pu–Cl": 2.8}, "neighbours": {"Sc": "6 Cl (2 at 2.51 and 4 at 2.58 Å) [ScCl₆ octahedron]", "Pu": "6 Cl at 2.80 to 2.91 Å and 4 Pu (2 at 3.52 and 2 at 3.61 Å) [PuCl₆ octahedron, angles 77 to 103°]", "Cl1": "1 Sc at 2.51 Å and 2 Pu at 2.89 Å", "Cl2": "3 Pu (2 at 2.80 and 1 at 2.85 Å)", "Cl3": "2 Sc at 2.58 Å (89° apart) and 1 Pu at 2.91 Å"}, "shortest_distances_of_other_pairs_Å": {"Sc–Sc": 3.61}, "lowest_mixture_of_other_formulas": [{"formula": "Pu2Cl5", "space_group": "C2/c", "share_of_atoms": 0.778, "formation_energy_eV_per_atom": -2.505, "structure_is_from": "OQMD"}, {"formula": "Sc2Cl3", "space_group": "C2/m", "share_of_atoms": 0.185, "formation_energy_eV_per_atom": -2.083, "structure_is_by_analogy": true}, {"formula": "Sc", "share_of_atoms": 0.037}], "energy_above_that_mixture_meV_per_atom": 100}, "structure": {"cell": {"a": 14.565, "b": 3.606, "c": 9.178, "beta": 104.2}, "sites": [["Sc", "2a", 0, 0, 0], ["Pu", "4i", 0.3064, 0, 0.6618], ["Cl", "4i", 0.0339, 0, 0.2814], ["Cl", "4i", 0.3446, 0, 0.3724], ["Cl", "4i", 0.3718, 0, 0.9874]], "relaxed_in": "r²SCAN+rVV10", "before_relaxation": {"source": "a calculated one from the Alexandria database", "space_group": "C2/m", "cell": {"a": 14.817, "b": 3.819, "c": 10.097, "beta": 111.25}, "sites": [["Sc", "2a", 0, 0, 0], ["Pu", "4i", 0.3333, 0, 0.6635], ["Cl", "4i", 0.0153, 0, 0.2624], ["Cl", "4i", 0.3134, 0, 0.3769], ["Cl", "4i", 0.3727, 0, 0.9612]]}}, "notes_on_the_results": {"notes": ["The crystal's relaxation moved far from the starting structure.", "Through its 6 Cl, Sc shares edges with 2 Sc and 4 Pu. Through its 6 Cl, Pu shares edges with 2 Sc and 4 Pu.", "The strongest bonds, judged by their lengths, form layers, and the shortest contact between those is Cl–Cl at 3.56 Å.", "The formation energy is relative to hcp Sc (ferromagnetic in r²SCAN+rVV10, unlike the real metal; the moments lower that metal by about 40 meV per Sc atom), distorted δ-Pu (not its usual form, antiferromagnetic in r²SCAN+rVV10, unlike the real metal) and Cl₂ molecules.", "The magnetic order is undecided, since the lowest states are too close to rank with confidence."]}, "run_times": {"relaxation_and_ground_state": ["The learned potential PET-OMat, first guess at the structure, which DFT may not use (9 atoms): 10 s on 4 vCPUs (Intel Xeon).", "r²SCAN+rVV10 single point (9 atoms, 36 k-points, spin-polarised): 70 s on 4 vCPUs (Intel Xeon).", "r²SCAN+rVV10 single point, 24 runs (spin-polarised, light settings): from 13 s (9 atoms, 96 k-points) to 2.8 min (36 atoms, 40 k-points) on 16 vCPUs, summing to 13 min.", "r²SCAN+rVV10 relaxation, 4 runs (spin-polarised): from 2.0 min (9 atoms, 432 k-points, 2 steps) to 11 min (9 atoms, 144 k-points, 25 steps) on 16 vCPUs (Intel Xeon), summing to 20 min.", "r²SCAN+rVV10 single point with band energies, 2 runs (9 atoms, 432 k-points, spin-polarised): 62 s (bands at 32 k-points) and 74 s (bands at 282 k-points) on 16 vCPUs (Intel Xeon).", "r²SCAN+rVV10 single point with density of states (9 atoms, 96 k-points, 768-point k-mesh for the density of states, spin-polarised): 40 s on 16 vCPUs (Intel Xeon).", "r²SCAN+rVV10+SOC single point with density of states (9 atoms, 96 k-points, 768-point k-mesh for the density of states): 4.3 min on 16 vCPUs (Intel Xeon).", "Together these used 11 vCPU-hours."]}}